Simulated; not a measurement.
{"formula": "K2NaInP2", "space_group": "Ibam", "property": "electronic permittivity and Born charges", "method": {"name": "HSE06 perturbation theory, with the ions held, on the structure from r²SCAN+rVV10", "program": "dft", "known_error": "In our tests of HSE06 on 19 crystals without moments, the electronic permittivity was typically 2% from the measured one, and at worst 35% too low."}, "notes": ["The indices and the reflectance, at normal incidence, hold well below the gap and above the vibrations, and the polarisability is by Clausius and Mossotti's relation. A single permittivity is a mean over directions, and the single index and the reflectance follow from the mean electronic permittivity. The principal indices are listed lowest first, and the birefringence is their spread.", "Tensors have x along a and y in the plane of a and b, and a Born tensor is that of the atom at its site's listed position, with a row for each direction of the field.", "The structure's stability wasn't tested in HSE06.", "The remaining notes are on the crystal's structure and ground state.", "The gap in r²SCAN+rVV10 is typically 20 to 30% too narrow, by our tests."], "caution": "Some of these results are doubtful; see the notes after them.", "values": {"electronic_permittivity": 5.74, "refractive_index": 2.4, "principal_refractive_indices": [2.231, 2.351, 2.593], "birefringence": 0.362, "reflectance_below_the_gap": 0.169, "electronic_polarisability_Å3_per_formula_unit": 23.6, "electronic_permittivity_tensor": [[5.52, 0, 0], [0, 4.98, 0], [0, 0, 6.72]], "born_charges_e": [{"site": "K", "mean": 1.16, "tensor": [[1.04, -0.23, 0], [-0.06, 1.36, 0], [0, 0, 1.1]]}, {"site": "Na", "mean": 0.83, "tensor": [[1.32, 0, 0], [0, 0.29, 0], [0, 0, 0.87]]}, {"site": "In", "mean": 2.09, "tensor": [[1.65, 0, 0], [0, 1.14, 0], [0, 0, 3.5]]}, {"site": "P", "mean": -2.62, "tensor": [[-2.52, 0.6, 0], [0.49, -2.07, 0], [0, 0, -3.28]]}]}, "structure": {"cell": {"a": 6.591, "b": 14.84, "c": 6.591}, "sites": [["K", "8j", 0.2369, 0.1765, 0], ["Na", "4a", 0, 0, 0.25], ["In", "4b", 0.5, 0, 0.25], ["P", "8j", 0.2167, 0.4004, 0]], "relaxed_in": "r²SCAN+rVV10", "starting_structure": "a measured one from the Crystallography Open Database"}, "ground_state": {"method": "r²SCAN+rVV10", "program": "dft", "energy_above_hull_meV_per_atom": 0, "magnetic_order": "none"}, "notes_on_the_results": {"notes": ["Those differ slightly, which adds to the error of any difference between the runs, and can by itself fail a check.", "The field's k-mesh was a little too coarse. So HSE06's response is corrected by two thirds of the change that r²SCAN shows from that mesh to a converged one, since HSE06's electronic permittivity changed by about that share in our tests. Uncorrected, the mean electronic permittivity is 5.71."]}, "run_times": {"this_property": ["HSE06 single point (12 atoms, 16 k-points): 14 s on 16 vCPUs (AMD EPYC).", "HSE06 DFPT permittivity and Born charges with their ground state (12 atoms, 16 k-points): 14 min on 16 vCPUs (AMD EPYC).", "HSE06 DFPT permittivity and Born charges with their ground state (12 atoms, 64 k-points): 33 min on 32 vCPUs (AMD EPYC).", "r²SCAN DFPT permittivity and Born charges with their ground state (12 atoms, 16 k-points): 2.2 min on 4 vCPUs (AMD EPYC).", "r²SCAN DFPT permittivity and Born charges with their ground state (12 atoms, 64 k-points): 2.1 min on 16 vCPUs (AMD EPYC).", "r²SCAN DFPT permittivity and Born charges with their ground state (12 atoms, 48 k-points, further k-points of its own for the field's response): 35 s on 16 vCPUs (AMD EPYC).", "Together these used 22 vCPU-hours."]}}